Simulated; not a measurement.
{"series": "The residual resistivity of Cu (fcc) with Ag on sites of Cu", "what_changes": "their number", "about": "These values are gathered from the members' own records, and the series may have further members that aren't given here. A pair of members is compared in the methods that have both. The methods disagree on it if two put it in opposite orders, each by more than any stated margin, and it's otherwise too close to tell if one is within that margin. Signs are counted likewise. A percentage is null where the mean size is within the margin. Agreement between methods doesn't show that they're right.", "quantities": [{"quantity": "the residual resistivity, in µΩ·cm", "methods_and_checks": ["The Kubo–Greenwood formula on plane-wave DFT in VASP, with our own extrapolation from an added scattering rate η to none, in three random supercells of about 200 sites, with their atoms at rest after relaxations by a learned potential and then PBEsol. The cells' scatter leaves a value unsure by several per cent or more, in all the methods alike, so close members' order is unsure. We didn't calculate whether a crystal would hold so much disorder. We compared about 680 of our results with about 3 defects for each 100 sites, in PBEsol, with the dilute limit by another method and program, which they needn't match exactly. In hosts with ample carriers, about 530 defects with no spin gave a median of 0.99 times that limit, with four fifths between 0.78 and 1.22 times, and all between 0.3 and 2.5. Another 70 weak scatterers, whose limit is under 5 µΩ·cm, gave 0.8 to 2.3 times, and 34 that were run with spin 0.2 to 1.9. In semimetals and other hosts with few carriers, 46 gave 0.1 to 3.3 times. That leaves out the cases that we call unresolved and ten whose guests lay in another place, and no larger amount was compared. The functionals share these errors, so their spread is no bound on them. This method narrowly passed its lab check on crystals. r²SCAN (or PBEsol, for three with moments) was off by a factor of 1.32 on average, where our limit for passing is 1.35, against the measured residual resistivities of 21 crystals with 2 to 26% of vacancies or solutes. It gave 0.6 to 1.3 times the measured value, but 3.5 times for one nitride whose perfect crystal is unstable. It put in the right order all ten pairs that differ only in amount, and whose measured values differ by over 20%. None had interstitials or exchanged atoms, and none was of NiAl, TiN, Ru, Mo, Rh or Ir."], "members": [{"member": "5.8 for each 100 of all its sites", "r²SCAN": 0.48, "PBEsol": 0.5, "LDA": 0.5}, {"member": "12.0 for each 100 of all its sites", "r²SCAN": 0.9, "PBEsol": 0.93, "LDA": 0.95}, {"member": "25.0 for each 100 of all its sites", "r²SCAN": 1.4, "PBEsol": 1.4, "LDA": 1.5}], "agreement": {"margin": 2.0, "all methods": {"on_each_member's_sign": {"agree": 0, "disagree": 0, "too_close_to_tell": 3}, "on_each_pair's_order": {"agree": 0, "disagree": 0, "too_close_to_tell": 3}}, "PBEsol against r²SCAN": {"on_each_member's_sign": {"agree": 0, "disagree": 0, "too_close_to_tell": 3}, "on_each_pair's_order": {"agree": 0, "disagree": 0, "too_close_to_tell": 3}, "mean_difference": 0.0167, "mean_absolute_difference_as_percent_of_the_mean_size": null, "mean_absolute_difference_in_changes_between_members_as_percent_of_their_mean_size": null}, "LDA against r²SCAN": {"on_each_member's_sign": {"agree": 0, "disagree": 0, "too_close_to_tell": 3}, "on_each_pair's_order": {"agree": 0, "disagree": 0, "too_close_to_tell": 3}, "mean_difference": 0.0567, "mean_absolute_difference_as_percent_of_the_mean_size": null, "mean_absolute_difference_in_changes_between_members_as_percent_of_their_mean_size": null}}}]}